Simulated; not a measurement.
{"formula": "CsHoSiS4", "space_group": "P2_12_12_1", "property": "shifts of the vibrations at Γ with pressure", "method": {"name": "harmonic modes at Γ, from force constants by displacements in r²SCAN+rVV10, in cells with 2% less and more volume, with the shape and atoms relaxed", "program": "Our DFT code, with our own scripts for the modes and their slopes", "known_error": "In our tests on 14 insulators without moments, half of 62 measured slopes, all under 10 cm⁻¹ per GPa, were met within 0.4, and nine in ten within 1.1."}, "notes": ["A Grüneisen parameter is −d ln ν/d ln V, and a slope is that times the frequency over the bulk modulus, both at zero pressure and 0 K.", "Under 50 cm⁻¹ neither a Grüneisen parameter nor a slope counts as a value, since a small error in the forces can change them much.", "In our tests, two codes' Grüneisen parameters differed by up to 0.15 for lines above 170 cm⁻¹, and mostly by up to 0.4 for those from 90 to 150, and none under 90 was compared. For a line near 90 cm⁻¹ that pressure softens fast, they were −5.9 and −4.4.", "Polar modes are taken at their transverse frequencies.", "Our tests of these vibrations against measurement had no crystal with a partly filled 4f shell in the core.", "The remaining notes are on the crystal's structure and ground state.", "Ho is calculated as trivalent, with its 4f electrons held in the core, so their moment and levels are left out. Its PAW file is pslibrary's, regenerated with an added f projector that was set by agreement with VASP.", "The gap in r²SCAN+rVV10 is usually too narrow, but the 4f levels that are left out, above all Pr's and Tb's, can really lie inside a wide gap, and make the real one narrower still."], "caution": "Some of these results are doubtful; see the notes after them.", "values": {"highest_mode_slope_cm-1_per_GPa": 7.9, "highest_mode_gruneisen_parameter": 0.4, "least_gruneisen_parameter_of_modes_from_50_cm-1": 0.19, "modes": [{"frequency_cm-1": 19, "symmetry": "B1", "allowed_in": "Raman and infrared", "gruneisen_parameter": null, "slope_cm-1_per_GPa": null, "kinetic_energy_and_motion": "Ho 52%, S 38%"}, {"frequency_cm-1": 25, "symmetry": "A", "allowed_in": "Raman", "gruneisen_parameter": null, "slope_cm-1_per_GPa": null, "kinetic_energy_and_motion": "Ho 48%, S 32%"}, {"frequency_cm-1": 31, "symmetry": "A", "allowed_in": "Raman", "gruneisen_parameter": null, "slope_cm-1_per_GPa": null, "kinetic_energy_and_motion": "Cs 99%"}, {"frequency_cm-1": 37, "symmetry": "B3", "allowed_in": "Raman and infrared", "gruneisen_parameter": null, "slope_cm-1_per_GPa": null, "kinetic_energy_and_motion": "Cs 69%, Ho 18%"}, {"frequency_cm-1": 40, "symmetry": "B2", "allowed_in": "Raman and infrared", "gruneisen_parameter": null, "slope_cm-1_per_GPa": null, "kinetic_energy_and_motion": "Cs 99%"}, {"frequency_cm-1": 41, "symmetry": "B1", "allowed_in": "Raman and infrared", "gruneisen_parameter": null, "slope_cm-1_per_GPa": null, "kinetic_energy_and_motion": "Cs 98%"}, {"frequency_cm-1": 43, "symmetry": "B1", "allowed_in": "Raman and infrared", "gruneisen_parameter": null, "slope_cm-1_per_GPa": null, "kinetic_energy_and_motion": "Cs 91%"}, {"frequency_cm-1": 50, "symmetry": "B3", "allowed_in": "Raman and infrared", "gruneisen_parameter": null, "slope_cm-1_per_GPa": null, "kinetic_energy_and_motion": "Ho 52%, S 30%"}, {"frequency_cm-1": 54, "symmetry": "B2", "allowed_in": "Raman and infrared", "gruneisen_parameter": 1.6, "slope_cm-1_per_GPa": 3.1, "kinetic_energy_and_motion": "Cs 63%, Ho 25%"}, {"frequency_cm-1": 55, "symmetry": "B3", "allowed_in": "Raman and infrared", "gruneisen_parameter": 1.2, "slope_cm-1_per_GPa": 2.2, "kinetic_energy_and_motion": "Cs 83%"}, {"frequency_cm-1": 58, "symmetry": "A", "allowed_in": "Raman", "gruneisen_parameter": 1.3, "slope_cm-1_per_GPa": 2.7, "kinetic_energy_and_motion": "Cs 80%"}, {"frequency_cm-1": 66, "symmetry": "A", "allowed_in": "Raman", "gruneisen_parameter": 2.5, "slope_cm-1_per_GPa": 5.8, "kinetic_energy_and_motion": "Cs 93%"}, {"frequency_cm-1": 70, "symmetry": "B3", "allowed_in": "Raman and infrared", "gruneisen_parameter": 2.9, "slope_cm-1_per_GPa": 7.1, "kinetic_energy_and_motion": "Cs 94%"}, {"frequency_cm-1": 81, "symmetry": "B2", "allowed_in": "Raman and infrared", "gruneisen_parameter": 0.9, "slope_cm-1_per_GPa": 2.6, "kinetic_energy_and_motion": "Ho 53%, Cs 33%"}, {"frequency_cm-1": 82, "symmetry": "A", "allowed_in": "Raman", "gruneisen_parameter": 0.6, "slope_cm-1_per_GPa": 1.8, "kinetic_energy_and_motion": "Ho 85%"}, {"frequency_cm-1": 84, "symmetry": "B2", "allowed_in": "Raman and infrared", "gruneisen_parameter": 1.8, "slope_cm-1_per_GPa": 5.2, "kinetic_energy_and_motion": "Cs 59%, Ho 37%"}, {"frequency_cm-1": 85, "symmetry": "B1", "allowed_in": "Raman and infrared", "gruneisen_parameter": 1.9, "slope_cm-1_per_GPa": 5.5, "kinetic_energy_and_motion": "Ho 54%, Cs 35%"}, {"frequency_cm-1": 86, "symmetry": "B3", "allowed_in": "Raman and infrared", "gruneisen_parameter": 0.5, "slope_cm-1_per_GPa": 1.6, "kinetic_energy_and_motion": "Ho 87%"}, {"frequency_cm-1": 87, "symmetry": "B1", "allowed_in": "Raman and infrared", "gruneisen_parameter": 1.6, "slope_cm-1_per_GPa": 4.7, "kinetic_energy_and_motion": "Ho 57%, Cs 34%"}, {"frequency_cm-1": 89, "symmetry": "A", "allowed_in": "Raman", "gruneisen_parameter": 0.6, "slope_cm-1_per_GPa": 1.8, "kinetic_energy_and_motion": "Ho 75%, S 18%"}, {"frequency_cm-1": 89, "symmetry": "B2", "allowed_in": "Raman and infrared", "gruneisen_parameter": 0.7, "slope_cm-1_per_GPa": 2.1, "kinetic_energy_and_motion": "Ho 71%, S 17%"}, {"frequency_cm-1": 103, "symmetry": "B2", "allowed_in": "Raman and infrared", "gruneisen_parameter": 0.6, "slope_cm-1_per_GPa": 2.0, "kinetic_energy_and_motion": "S 68%, Ho 24%; stretches Ho–S"}, {"frequency_cm-1": 104, "symmetry": "A", "allowed_in": "Raman", "gruneisen_parameter": 0.6, "slope_cm-1_per_GPa": 2.3, "kinetic_energy_and_motion": "S 66%, Ho 23%; stretches Ho–S"}, {"frequency_cm-1": 128, "symmetry": "B3", "allowed_in": "Raman and infrared", "gruneisen_parameter": 1.3, "slope_cm-1_per_GPa": 5.7, "kinetic_energy_and_motion": "S 68%, Si 22%; shifts SiS₄ groups"}, {"frequency_cm-1": 128, "symmetry": "B1", "allowed_in": "Raman and infrared", "gruneisen_parameter": 1.2, "slope_cm-1_per_GPa": 5.6, "kinetic_energy_and_motion": "S 68%, Si 22%; shifts SiS₄ groups"}, {"frequency_cm-1": 137, "symmetry": "B2", "allowed_in": "Raman and infrared", "gruneisen_parameter": 1.5, "slope_cm-1_per_GPa": 7.2, "kinetic_energy_and_motion": "S 80%"}, {"frequency_cm-1": 137, "symmetry": "A", "allowed_in": "Raman", "gruneisen_parameter": 1.6, "slope_cm-1_per_GPa": 7.8, "kinetic_energy_and_motion": "S 80%"}, {"frequency_cm-1": 145, "symmetry": "A", "allowed_in": "Raman", "gruneisen_parameter": 1.1, "slope_cm-1_per_GPa": 5.5, "kinetic_energy_and_motion": "S 77%, Ho 16%; stretches Ho–S"}, {"frequency_cm-1": 146, "symmetry": "B2", "allowed_in": "Raman and infrared", "gruneisen_parameter": 1.1, "slope_cm-1_per_GPa": 5.8, "kinetic_energy_and_motion": "S 78%, Ho 16%; stretches Ho–S"}, {"frequency_cm-1": 148, "symmetry": "B1", "allowed_in": "Raman and infrared", "gruneisen_parameter": 0.8, "slope_cm-1_per_GPa": 4.0, "kinetic_energy_and_motion": "S 44%, Ho 39%, Si 17%"}, {"frequency_cm-1": 150, "symmetry": "B3", "allowed_in": "Raman and infrared", "gruneisen_parameter": 0.9, "slope_cm-1_per_GPa": 4.5, "kinetic_energy_and_motion": "S 55%, Ho 35%; stretches Ho–S"}, {"frequency_cm-1": 152, "symmetry": "B3", "allowed_in": "Raman and infrared", "gruneisen_parameter": 1.0, "slope_cm-1_per_GPa": 5.1, "kinetic_energy_and_motion": "S 96%; turns SiS₄ groups"}, {"frequency_cm-1": 153, "symmetry": "B1", "allowed_in": "Raman and infrared", "gruneisen_parameter": 1.0, "slope_cm-1_per_GPa": 5.4, "kinetic_energy_and_motion": "S 97%; turns SiS₄ groups"}, {"frequency_cm-1": 154, "symmetry": "B1", "allowed_in": "Raman and infrared", "gruneisen_parameter": 1.2, "slope_cm-1_per_GPa": 6.6, "kinetic_energy_and_motion": "S 72%, Ho 19%; stretches Ho–S"}, {"frequency_cm-1": 159, "symmetry": "B3", "allowed_in": "Raman and infrared", "gruneisen_parameter": 1.1, "slope_cm-1_per_GPa": 6.3, "kinetic_energy_and_motion": "S 75%; turns SiS₄ groups"}, {"frequency_cm-1": 159, "symmetry": "B2", "allowed_in": "Raman and infrared", "gruneisen_parameter": 0.7, "slope_cm-1_per_GPa": 3.8, "kinetic_energy_and_motion": "S 73%, Si 22%"}, {"frequency_cm-1": 159, "symmetry": "A", "allowed_in": "Raman", "gruneisen_parameter": 0.8, "slope_cm-1_per_GPa": 4.3, "kinetic_energy_and_motion": "S 72%, Si 23%"}, {"frequency_cm-1": 169, "symmetry": "B1", "allowed_in": "Raman and infrared", "gruneisen_parameter": 1.0, "slope_cm-1_per_GPa": 5.8, "kinetic_energy_and_motion": "S 64%, Ho 23%; stretches Ho–S"}, {"frequency_cm-1": 173, "symmetry": "B3", "allowed_in": "Raman and infrared", "gruneisen_parameter": 0.82, "slope_cm-1_per_GPa": 5.0, "kinetic_energy_and_motion": "S 51%, Ho 27%, Si 22%"}, {"frequency_cm-1": 178, "symmetry": "B2", "allowed_in": "Raman and infrared", "gruneisen_parameter": 0.86, "slope_cm-1_per_GPa": 5.4, "kinetic_energy_and_motion": "S 74%; stretches Ho–S"}, {"frequency_cm-1": 178, "symmetry": "A", "allowed_in": "Raman", "gruneisen_parameter": 0.88, "slope_cm-1_per_GPa": 5.4, "kinetic_energy_and_motion": "S 74%; stretches Ho–S"}, {"frequency_cm-1": 189, "symmetry": "A", "allowed_in": "Raman", "gruneisen_parameter": 1.1, "slope_cm-1_per_GPa": 7.2, "kinetic_energy_and_motion": "S 89%; stretches Ho–S"}, {"frequency_cm-1": 189, "symmetry": "B2", "allowed_in": "Raman and infrared", "gruneisen_parameter": 1.1, "slope_cm-1_per_GPa": 7.3, "kinetic_energy_and_motion": "S 89%; stretches Ho–S"}, {"frequency_cm-1": 194, "symmetry": "B3", "allowed_in": "Raman and infrared", "gruneisen_parameter": 0.85, "slope_cm-1_per_GPa": 5.8, "kinetic_energy_and_motion": "S 99%; turns SiS₄ groups"}, {"frequency_cm-1": 195, "symmetry": "B1", "allowed_in": "Raman and infrared", "gruneisen_parameter": 0.87, "slope_cm-1_per_GPa": 5.9, "kinetic_energy_and_motion": "S 99%; turns SiS₄ groups"}, {"frequency_cm-1": 207, "symmetry": "A", "allowed_in": "Raman", "gruneisen_parameter": 0.74, "slope_cm-1_per_GPa": 5.3, "kinetic_energy_and_motion": "S 93%; bends SiS₄ groups"}, {"frequency_cm-1": 208, "symmetry": "B2", "allowed_in": "Raman and infrared", "gruneisen_parameter": 0.7, "slope_cm-1_per_GPa": 5.1, "kinetic_energy_and_motion": "S 93%; bends SiS₄ groups"}, {"frequency_cm-1": 226, "symmetry": "B1", "allowed_in": "Raman and infrared", "gruneisen_parameter": 0.69, "slope_cm-1_per_GPa": 5.4, "kinetic_energy_and_motion": "S 97%; bends SiS₄ groups"}, {"frequency_cm-1": 226, "symmetry": "B3", "allowed_in": "Raman and infrared", "gruneisen_parameter": 0.7, "slope_cm-1_per_GPa": 5.5, "kinetic_energy_and_motion": "S 96%; bends SiS₄ groups"}, {"frequency_cm-1": 229, "symmetry": "A", "allowed_in": "Raman", "gruneisen_parameter": 0.23, "slope_cm-1_per_GPa": 1.8, "kinetic_energy_and_motion": "S 90%; bends SiS₄ groups"}, {"frequency_cm-1": 229, "symmetry": "B2", "allowed_in": "Raman and infrared", "gruneisen_parameter": 0.24, "slope_cm-1_per_GPa": 1.9, "kinetic_energy_and_motion": "S 90%; bends SiS₄ groups"}, {"frequency_cm-1": 242, "symmetry": "B3", "allowed_in": "Raman and infrared", "gruneisen_parameter": 0.19, "slope_cm-1_per_GPa": 1.6, "kinetic_energy_and_motion": "S 90%; bends SiS₄ groups"}, {"frequency_cm-1": 242, "symmetry": "B1", "allowed_in": "Raman and infrared", "gruneisen_parameter": 0.2, "slope_cm-1_per_GPa": 1.7, "kinetic_energy_and_motion": "S 89%; bends SiS₄ groups"}, {"frequency_cm-1": 254, "symmetry": "A", "allowed_in": "Raman", "gruneisen_parameter": 0.45, "slope_cm-1_per_GPa": 4.0, "kinetic_energy_and_motion": "S 94%; bends SiS₄ groups"}, {"frequency_cm-1": 254, "symmetry": "B2", "allowed_in": "Raman and infrared", "gruneisen_parameter": 0.44, "slope_cm-1_per_GPa": 3.9, "kinetic_energy_and_motion": "S 94%; bends SiS₄ groups"}, {"frequency_cm-1": 264, "symmetry": "B1", "allowed_in": "Raman and infrared", "gruneisen_parameter": 0.4, "slope_cm-1_per_GPa": 3.7, "kinetic_energy_and_motion": "S 90%; bends SiS₄ groups"}, {"frequency_cm-1": 268, "symmetry": "B3", "allowed_in": "Raman and infrared", "gruneisen_parameter": 0.43, "slope_cm-1_per_GPa": 4.0, "kinetic_energy_and_motion": "S 91%; bends SiS₄ groups"}, {"frequency_cm-1": 278, "symmetry": "A", "allowed_in": "Raman", "gruneisen_parameter": 0.42, "slope_cm-1_per_GPa": 4.0, "kinetic_energy_and_motion": "S 91%; bends SiS₄ groups"}, {"frequency_cm-1": 278, "symmetry": "B2", "allowed_in": "Raman and infrared", "gruneisen_parameter": 0.42, "slope_cm-1_per_GPa": 4.1, "kinetic_energy_and_motion": "S 91%; bends SiS₄ groups"}, {"frequency_cm-1": 281, "symmetry": "B1", "allowed_in": "Raman and infrared", "gruneisen_parameter": 0.38, "slope_cm-1_per_GPa": 3.7, "kinetic_energy_and_motion": "S 91%; bends SiS₄ groups"}, {"frequency_cm-1": 281, "symmetry": "B3", "allowed_in": "Raman and infrared", "gruneisen_parameter": 0.38, "slope_cm-1_per_GPa": 3.7, "kinetic_energy_and_motion": "S 91%; bends SiS₄ groups"}, {"frequency_cm-1": 294, "symmetry": "A", "allowed_in": "Raman", "gruneisen_parameter": 0.4, "slope_cm-1_per_GPa": 4.1, "kinetic_energy_and_motion": "S 90%; bends SiS₄ groups"}, {"frequency_cm-1": 295, "symmetry": "B2", "allowed_in": "Raman and infrared", "gruneisen_parameter": 0.42, "slope_cm-1_per_GPa": 4.4, "kinetic_energy_and_motion": "S 90%; bends SiS₄ groups"}, {"frequency_cm-1": 299, "symmetry": "B1", "allowed_in": "Raman and infrared", "gruneisen_parameter": 0.42, "slope_cm-1_per_GPa": 4.4, "kinetic_energy_and_motion": "S 89%; bends SiS₄ groups"}, {"frequency_cm-1": 302, "symmetry": "B3", "allowed_in": "Raman and infrared", "gruneisen_parameter": 0.44, "slope_cm-1_per_GPa": 4.6, "kinetic_energy_and_motion": "S 89%; bends SiS₄ groups"}, {"frequency_cm-1": 408, "symmetry": "A", "allowed_in": "Raman", "gruneisen_parameter": 0.36, "slope_cm-1_per_GPa": 5.1, "kinetic_energy_and_motion": "S 100%; stretches Si–S symmetrically"}, {"frequency_cm-1": 408, "symmetry": "B2", "allowed_in": "Raman and infrared", "gruneisen_parameter": 0.36, "slope_cm-1_per_GPa": 5.1, "kinetic_energy_and_motion": "S 100%; stretches Si–S symmetrically"}, {"frequency_cm-1": 411, "symmetry": "B1", "allowed_in": "Raman and infrared", "gruneisen_parameter": 0.34, "slope_cm-1_per_GPa": 4.9, "kinetic_energy_and_motion": "S 100%; stretches Si–S symmetrically"}, {"frequency_cm-1": 411, "symmetry": "B3", "allowed_in": "Raman and infrared", "gruneisen_parameter": 0.34, "slope_cm-1_per_GPa": 4.9, "kinetic_energy_and_motion": "S 100%; stretches Si–S symmetrically"}, {"frequency_cm-1": 501, "symmetry": "A", "allowed_in": "Raman", "gruneisen_parameter": 0.25, "slope_cm-1_per_GPa": 4.5, "kinetic_energy_and_motion": "Si 61%, S 39%; stretches Si–S antisymmetrically"}, {"frequency_cm-1": 501, "symmetry": "B2", "allowed_in": "Raman and infrared", "gruneisen_parameter": 0.26, "slope_cm-1_per_GPa": 4.5, "kinetic_energy_and_motion": "Si 61%, S 39%; stretches Si–S antisymmetrically"}, {"frequency_cm-1": 504, "symmetry": "B1", "allowed_in": "Raman and infrared", "gruneisen_parameter": 0.23, "slope_cm-1_per_GPa": 4.1, "kinetic_energy_and_motion": "Si 61%, S 39%; stretches Si–S antisymmetrically"}, {"frequency_cm-1": 505, "symmetry": "B3", "allowed_in": "Raman and infrared", "gruneisen_parameter": 0.23, "slope_cm-1_per_GPa": 4.0, "kinetic_energy_and_motion": "Si 61%, S 39%; stretches Si–S antisymmetrically"}, {"frequency_cm-1": 540, "symmetry": "A", "allowed_in": "Raman", "gruneisen_parameter": 0.21, "slope_cm-1_per_GPa": 4.0, "kinetic_energy_and_motion": "Si 63%, S 37%; stretches Si–S antisymmetrically"}, {"frequency_cm-1": 541, "symmetry": "B2", "allowed_in": "Raman and infrared", "gruneisen_parameter": 0.22, "slope_cm-1_per_GPa": 4.2, "kinetic_energy_and_motion": "Si 63%, S 37%; stretches Si–S antisymmetrically"}, {"frequency_cm-1": 547, "symmetry": "B1", "allowed_in": "Raman and infrared", "gruneisen_parameter": 0.23, "slope_cm-1_per_GPa": 4.3, "kinetic_energy_and_motion": "Si 62%, S 38%; stretches Si–S antisymmetrically"}, {"frequency_cm-1": 550, "symmetry": "B3", "allowed_in": "Raman and infrared", "gruneisen_parameter": 0.25, "slope_cm-1_per_GPa": 4.8, "kinetic_energy_and_motion": "Si 63%, S 36%; stretches Si–S antisymmetrically"}, {"frequency_cm-1": 564, "symmetry": "A", "allowed_in": "Raman", "gruneisen_parameter": 0.39, "slope_cm-1_per_GPa": 7.7, "kinetic_energy_and_motion": "Si 66%, S 34%; stretches Si–S antisymmetrically"}, {"frequency_cm-1": 565, "symmetry": "B1", "allowed_in": "Raman and infrared", "gruneisen_parameter": 0.43, "slope_cm-1_per_GPa": 8.4, "kinetic_energy_and_motion": "Si 66%, S 34%; stretches Si–S antisymmetrically"}, {"frequency_cm-1": 569, "symmetry": "B2", "allowed_in": "Raman and infrared", "gruneisen_parameter": 0.41, "slope_cm-1_per_GPa": 8.1, "kinetic_energy_and_motion": "Si 66%, S 34%; stretches Si–S antisymmetrically"}, {"frequency_cm-1": 572, "symmetry": "B3", "allowed_in": "Raman and infrared", "gruneisen_parameter": 0.4, "slope_cm-1_per_GPa": 7.9, "kinetic_energy_and_motion": "Si 63%, S 37%; stretches Si–S antisymmetrically"}], "bulk_modulus_GPa": 29, "percent_change_of_axes_for_1_percent_of_volume": {"a": 0.33, "b": 0.24, "c": 0.44}}, "structure": {"cell": {"a": 6.283, "b": 6.644, "c": 17.547}, "sites": [["Cs", "4a", -0.0002, 0.0101, 0.0311], ["Ho", "4a", 0.2076, 0.5183, 0.7281], ["Si", "4a", 0.2099, 0.0202, 0.3328], ["S", "4a", 0.0564, 0.5154, 0.0952], ["S", "4a", 0.0648, 0.7469, 0.8533], ["S", "4a", 0.1029, 0.246, 0.8443], ["S", "4a", 0.1072, 0.0756, 0.2198]], "relaxed_in": "r²SCAN+rVV10", "starting_structure": "a measured one from the Crystallography Open Database"}, "ground_state": {"method": "r²SCAN+rVV10", "program": "our DFT code", "energy_above_hull_meV_per_atom": 0, "magnetic_order_without_4f_moments": "none"}, "notes_on_the_results": {"notes": ["The lowest frequency is too near zero to tell whether the crystal would distort, since for such a vibration a real one under 20 cm⁻¹ can't be told from an imaginary one.", "A separate calculation of its harmonic spectrum, by frozen waves, found no imaginary mode at its own wavevectors.", "The remaining notes are on the crystal's structure and ground state.", "An estimate puts this formula's other structure higher. It rests on a stored DFT result in our DFT code's r²SCAN, shifted by a fit to the scale of our DFT code's r²SCAN+rVV10. Only the shift depends on a structure that a learned potential relaxed."]}, "run_times": {"this_property": ["Our DFT code, r²SCAN+rVV10 relaxation in a fixed cell, 6 runs (28 atoms, 60 k-points): from 30 s (1 step) to 73 s (5 steps) on 16 vCPUs (AMD EPYC), summing to 5.0 min.", "Our DFT code, r²SCAN+rVV10 finite-difference Γ-point phonons with their ground state, 3 runs (28 atoms, 12 k-points): 46 to 65 min each on 16 vCPUs (Intel Xeon), summing to 2.9 h.", "Together these used 48 vCPU-hours."]}}